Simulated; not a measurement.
{"formula": "FeIr3Al4", "space_group": "I4/mmm", "property": "Mössbauer parameters", "of": {"nucleus": "193Ir"}, "method": {"name": "r²SCAN", "program": "dft", "known_error": "These runs use's own PAW data, which differ from the ground state's."}, "notes": ["Spin–orbit coupling is left out, which can move the gradients at and beside Ir. In our tests it moved some heavy elements' by next to nothing, and Bi's in Bi₂Se₃ by over half.", "The remaining notes are on the crystal's structure and ground state.", "r²SCAN puts the magnetic metals Cr, Fe and Co too low in energy beside many of their compounds, so one that has been made can seem unstable, most of all where that element is among its competing phases."], "caution": "Some of these results are doubtful; see the notes after them.", "values": {"sites": {"Ir1": {"isomer_shift_mm_per_s": 0.25, "quadrupole_splitting_mm_per_s": 1.43, "Vzz_1e21_V_per_m2": 9.3, "asymmetry": 0, "Vzz_axis": "along c"}, "Ir2": {"isomer_shift_mm_per_s": -0.35, "quadrupole_splitting_mm_per_s": -0.48, "Vzz_1e21_V_per_m2": -3.1, "asymmetry": 0, "Vzz_axis": "along c"}}, "mean_isomer_shift_mm_per_s": -0.15}, "structure": {"cell": {"a": 4.18, "c": 11.846}, "sites": [["Fe", "2a", 0, 0, 0], ["Ir", "2b", 0, 0, 0.5], ["Ir", "4e", 0, 0, 0.2483], ["Al", "8g", 0, 0.5, 0.1203]], "relaxed_in": "r²SCAN", "starting_structure": "a guess, made by putting other elements into another crystal's structure, and relaxing or resizing it with learned potentials"}, "ground_state": {"method": "r²SCAN", "program": "dft", "energy_above_hull_meV_per_atom": 7, "magnetic_order": "none"}, "notes_on_the_results": {"notes": ["The parameters are for atoms at rest. Velocities are for the γ ray of 73 keV. The splitting has the sign of eQVzz, for the ground level's tabulated quadrupole moment Q of +751 mb (Stone, IAEA, INDC(NDS)-0833, 2021). A site's number counts its element's sites in the structure's order.", "At Ir2, a coarser mesh of k-points changes the quadrupole splitting by 0.06 mm/s.", "By Löwdin's projections in the DFT code, Ir1's d orbitals hold 8.22 electrons, and dxy + dx²−y² − (dxz + dyz)/2 − dz² is +0.01, with z along the axis of Vzz; Ir2's d orbitals hold 8.19 electrons, and dxy + dx²−y² − (dxz + dyz)/2 − dz² is −0.01, with z along the axis of Vzz. These counts move charge from anions to cations, so they compare only between sites with like neighbours, and to about 0.03 electron. A positive imbalance makes Vzz more positive, but uneven p orbitals, which aren't counted, often outweigh it.", "The isomer shift is against Ir metal, from the density at the nucleus by a straight line that is fitted to the measured shifts of 7 sites. So few sites make the known error itself unsure, and five of them are complex ions, which we calculated in salts of our own choice.", "The remaining notes are on the crystal's structure and ground state.", "Learned potentials relaxed some other structures of this formula and put them higher, and DFT didn't calculate them, so one may still be lower."]}, "run_times": {"this_property": ["r²SCAN single point with electric field gradients (8 atoms, 4,000 k-points): 80 s on 4 vCPUs (Intel Xeon).", "r²SCAN single point with electric field gradients on a coarser k-mesh as a check (8 atoms, 1,944 k-points): 22 s on 4 vCPUs (Intel Xeon).", "r²SCAN single point (8 atoms, 864 k-points): 14 s on 4 vCPUs (AMD EPYC).", "Together these used 7.7 vCPU-minutes."]}}